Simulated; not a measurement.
{"formula": "CoTaTe2", "space_group": "P2_1/c", "property": "altermagnetism and spin splitting", "method": {"name": "r²SCAN+rVV10", "program": "dft", "known_error": "Its classing of a given order agreed with a second analysis for all 137 antiferromagnets in our tests, so it is as sure as the calculated order and structure."}, "notes": ["The values leave out spin–orbit coupling.", "The remaining notes are on the crystal's structure and ground state.", "A real form can lie above another if it is made at high pressure or temperature. DFT can also misrank two forms, as r²SCAN puts rutile above anatase, and hcp Co above bcc.", "r²SCAN+rVV10 can give a metal moments that are too large, or that the real one lacks, and can choose the wrong order."], "caution": "Some of these results are doubtful; see the notes after them.", "values": {"is_altermagnet": false, "largest_spin_moment_within_a_sphere_μB": 1.05, "best_other_order_less_best_altermagnet_meV_per_magnetic_atom": -2.5}, "structure": {"cell": {"a": 8.257, "b": 6.297, "c": 7.77, "beta": 115.24}, "sites": [["Co", "4e", 0.1028, 0.1518, 0.0594], ["Ta", "4e", 0.0154, 0.525, 0.8114], ["Te", "4e", 0.2276, 0.7442, 0.6453], ["Te", "4e", 0.3103, 0.25, 0.9055]], "relaxed_in": "r²SCAN+rVV10", "starting_structure": "a measured one from the Crystallography Open Database"}, "ground_state": {"method": "r²SCAN+rVV10", "program": "dft", "energy_above_hull_meV_per_atom": 83, "magnetic_order": "antiferromagnetic"}, "notes_on_the_results": {"notes": ["In the calculated order, spins are opposed in all of the Co–Co pairs at 2.46 Å. The real crystal's pattern can be another.", "It isn't an altermagnet, since an inversion takes one spin's atoms to the other's, which makes the two spins' bands the same at every k-point. Of the orders that were searched, the best altermagnet lies within 4 meV per Co of it, which is too close to rank. That compares the best order of each sort on the structure and k-points of the search's rougher runs, and so leaves out what each gains by relaxing.", "The remaining notes are on the crystal's structure and ground state.", "The crystal lies 83 meV per atom above another structure of this formula, one from Alexandria in space group P3m1.", "Against the structure on which the magnetic orders were first compared, the lowest one's relaxation strains the crystal by up to 1.5% and shifts atoms by up to 0.06 Å."]}}